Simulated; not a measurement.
{"formula": "UOSeI", "space_group": "R3m", "property": "relaxed structure and formation energy", "method": {"name": "r²SCAN+rVV10", "program": "dft", "known_error": "On compounds of Pa to Cm in our tests, with or without rVV10, it missed over 50 measured formation enthalpies by 0.07 to 0.08 eV per atom and 147 volumes by 2.2% on average. Its competing phases and elements may have used any of our builds. Put on one zero, their energies agreed within 0.13 meV per atom in nine of ten, but about one magnetic run in fifty ended in another state."}, "notes": ["A learned potential took the relaxation's first steps, and DFT finished it. No distortion of lower symmetry was looked for, except any that an order of spins or orbitals brings, so the crystal may be unstable against one.", "The values with spin–orbit coupling rest on a further run, with no atom moved and the spins started along c. All the others leave it out. With Pa to Cm we haven't tested the coupling's effect on the formation energy against measurement, and it can differ much between functionals and between programs.", "The hull is built from a list of measured and predicted phases of these elements, in the same method. Most of those were relaxed by a learned potential and then loosely by DFT, which in a few left the potential's cell as it was.", "In our tests the cohesive energies of Th to Cm missed by up to 1 eV per atom.", "Our list of phases has no other structure of this formula, so none was compared.", "A partly filled 5f shell has several states in r²SCAN, and a calculation can end in one that is up to 0.1 eV per atom above the lowest, with another gap and another ranking of the magnetic orders.", "The moments on uranium are the spins alone, without the orbital moment, which opposes the spin and is usually as large or larger. The real moments on uranium, and their order, may be quite different, or they may vanish.", "Uranium has no stable isotope, so this crystal is radioactive.", "r²SCAN+rVV10 can choose the wrong magnetic order, or give one to a crystal that really has none."], "caution": "Some of these results are doubtful; see the notes after them.", "values": {"formation_energy_eV_per_atom": -1.954, "energy_above_hull_meV_per_atom": 97, "cohesive_energy_eV_per_atom": 5.21, "band_gap_eV": 0.08, "density_g_per_cm3": 8.01, "volume_Å3_per_atom": 23.84, "magnetic_order": "ferromagnetic", "kind_of_order_is_decided_in_this_method": false, "net_moment_μB_per_formula_unit": 1.0, "formation_energy_with_spin_orbit_eV_per_atom": -1.982, "band_gap_with_spin_orbit_eV": 0.0, "dimensions_of_bonding": 2, "is_polar": true, "nearest_neighbours_Å": {"U–O": 2.23, "U–Se": 2.87, "O–I": 3.16}, "neighbours": {"U": "3 O at 2.23 Å, 3 Se at 2.87 Å and 3 I at 3.30 Å", "O": "3 U at 2.23 Å", "Se": "3 U at 2.87 Å", "I": "3 O at 3.16 Å and 3 U at 3.30 Å"}, "shortest_distances_of_other_pairs_Å": {"U–U": 3.86}, "lowest_mixture_of_other_formulas": [{"formula": "USe2I2", "space_group": "P-1", "share_of_atoms": 0.417, "formation_energy_eV_per_atom": -1.051, "structure_is_from": "Alexandria"}, {"formula": "UO2I", "space_group": "Cmcm", "share_of_atoms": 0.333, "formation_energy_eV_per_atom": -2.81, "structure_is_by_analogy": true}, {"formula": "UOSe", "space_group": "P4/nmm", "share_of_atoms": 0.25, "formation_energy_eV_per_atom": -2.705, "structure_is_from": "the Materials Project"}], "energy_above_that_mixture_meV_per_atom": 97}, "structure": {"cell": {"a": 3.857, "c": 22.203}, "sites": [["U", "3a", 0, 0, 0], ["O", "3a", 0, 0, 0.3247], ["Se", "3a", 0, 0, 0.7479], ["I", "3a", 0, 0, 0.5573]], "relaxed_in": "r²SCAN+rVV10", "before_relaxation": {"source": "a calculated one from the Alexandria database", "space_group": "R3m", "cell": {"a": 3.835, "c": 23.778}, "sites": [["U", "3a", 0, 0, 0], ["O", "3a", 0, 0, 0.3252], ["Se", "3a", 0, 0, 0.745], ["I", "3a", 0, 0, 0.5627]]}}, "notes_on_the_results": {"notes": ["Through its 3 O, 3 Se and 3 I, U shares faces with 6 U.", "The strongest bonds, judged by their lengths, form layers, and the shortest contact between those is Se–I at 3.87 Å.", "The formation energy is relative to α-U, O₂ molecules, trigonal Se and solid I₂.", "The magnetic order is undecided, since the lowest states are too close to rank with confidence.", "A distortion to a lower symmetry shifts atoms by up to 0.03 Å, which is averaged out in the structure that is given. Before that averaging, U has 3 O (1 at 2.18, 1 at 2.23 and 1 at 2.29 Å).", "Whether the band gap is direct is left open, since the calculated cell, of 16 atoms, is nearly 4 copies of a smaller one, whose bands it folds together. r²SCAN puts the filled 5f levels of uranium too high and the empty ones too low, so the real gap may be much wider than r²SCAN's, as it was by 1.5 to 2 eV in our tests of three dioxides.", "With spin–orbit coupling it has no gap, as the valence and conduction bands, of both spins together, overlap by at least 0.25 eV."]}, "run_times": {"relaxation_and_ground_state": ["The learned potential PET-OMat, first guess at the structure, which DFT may not use (4 atoms): 11 s on 4 vCPUs (AMD EPYC).", "r²SCAN+rVV10 single point, 7 runs: from 11 s (4 atoms, 338 k-points, light settings) to 24 s (4 atoms, 512 k-points, spin-polarised, light settings) on 4 vCPUs (Intel Xeon), summing to 2.1 min.", "r²SCAN+rVV10 single point, 8 runs (spin-polarised): from 16 s (4 atoms, 1,600 k-points, light settings) to 2.8 min (16 atoms, 400 k-points, light settings) on 16 vCPUs (Intel Xeon), summing to 7.2 min.", "r²SCAN+rVV10 relaxation, 10 runs (spin-polarised): from 35 s (4 atoms, 400 k-points, 2 steps) to 18 min (16 atoms, 240 k-points, 4 steps) on 16 vCPUs (Intel Xeon), summing to 69 min.", "r²SCAN+rVV10 single point with band energies, 5 runs (16 atoms, spin-polarised): from 68 s (72 k-points, bands at 17 k-points) to 3.1 min (240 k-points, bands at 202 k-points) on 16 vCPUs (Intel Xeon), summing to 11 min.", "r²SCAN+rVV10+SOC single point with band energies (16 atoms, 72 k-points, bands at 17 k-points): 3.1 min on 16 vCPUs (Intel Xeon).", "Together these used 24 vCPU-hours."]}}